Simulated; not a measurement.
{"film": "amorphous Y₂O₃", "guest": "Ir", "charge": "0", "method": "Plane-wave PAW DFT in our DFT code, at Γ, in fixed periodic cells with one added atom of the guest. Many starts were proposed by a learned potential, and r²SCAN found every structure here, with a cutoff of 330 eV, coarse grids and a held total spin. Energies are single points at those structures, with a free spin and the program's search for lower electronic states, in r²SCAN, r²SCAN+rVV10 and PBEsol at 570 eV, and in HSE06 and DD-PBE0 at 510 eV. (The cutoffs are smooth, and the program's warnings quote their upper ends, 10% higher.) Another method may prefer another site, spin or path than r²SCAN's. DD-PBE0 is PBE0 with 1/ε∞ of exact exchange, here 0.26. A full shell with a wide gap was tested for a magnetic state only in r²SCAN. There is no spin–orbit coupling, and no thermal or zero-point term. A cell's highest filled and lowest empty Kohn–Sham levels are given where they lie at the guest, shifted for its images, which can put them outside the gap.", "cells": "The film is modelled by 6 periodic cells, with no surface, which were chosen from 12 for a low energy and a wide gap. First the learned potential PET-MAD-S 1.6 quenched them from the melt at a median rate of about 600 K/ps, with springs to keep hot anions from pairing. r²SCAN, in an earlier build of our DFT code, then aged each by keeping whichever of over 100 local disturbances lowered it, and r²SCAN+rVV10 relaxed it to zero stress. This record uses 2 of them.", "check_against_measurements": "This film and charge haven't been checked. In the method's main check, which it missed, singly charged ions' barriers in SiO₂ and As₂Se₃ were about a quarter too low. Six looser comparisons were from 56% too low to 31% too high, and four disputed or doubtful measurements were missed by factors of 2 to 9.", "known_errors": "Cells' barriers scatter by a median 21% of their mean. A missed chain leaves a barrier too high, and a missed site too low. Searched twice as hard from another seed, 11 barriers under 2.8 eV moved by a mean of 7% (37% at worst). Higher ones are usually too high: 11 moved by a mean of 12% (39% at worst), mostly downwards. The RPA, at r²SCAN's structures, differed from 113 full shells' barriers by a mean of 4%, and VASP's r²SCAN from 14 barriers by 1%. In cells four times as large, 9 barriers at charge +1 moved by a mean of 1.4%, and 3 other saddles weren't found again. Real films have rarer and deeper traps, and other defects, than a few small cells do.", "film_alone": {"atoms_in_a_cell": {"O": 63, "Y": 42}, "density_g_per_cm3": 5.17, "r²SCAN_permittivity_at_Γ_as_a_median_of_three_cells": {"static": 17.87, "optical": 3.85}, "gap_at_Γ_eV": {"r²SCAN": 4.31, "r²SCAN+rVV10": 4.23, "PBEsol": 3.71, "HSE06": 5.28, "DD-PBE0": 6.1}}, "definitions": "A cell's barrier is the highest top on the lowest chain of hops found that takes the guest from its lowest site to a site at least 10 Å away, and counts from the lowest site. The search, in r²SCAN, pulled the guest from the low sites in many directions, ran elastic bands between some of them, converged the saddles that mattered, and relaxed to both sides of each. The other methods were run only at the first site and r²SCAN's one or two highest tops, so they can miss their own highest. It's that atom's own barrier, with no field and no other defect. The charge is the whole cell's, and the barrier has no correction for its images. The film's strain energy is that of its atoms as they stand, with the guest taken away, over the untouched film. Its lasting change compares the last site with the first, each emptied and relaxed. Two of the film's atoms count as bonded up to 0.33 Å over their covalent radii's sum, unless both are Si, Ge, B or P and they share two or more N, O or C neighbours. A bond is listed as broken or made only if their distance also changes by over 0.5 Å, and a metal's contacts with metals, Si or Ge aren't listed.", "this_charge's_mean_energy_over_the_stablest_at_mid-gap_eV": {"r²SCAN": 1.05, "HSE06": 1.35}, "mean_barrier_eV": {"r²SCAN": 3.07, "r²SCAN+rVV10": 3.07, "PBEsol": 2.89, "HSE06": 3.12, "DD-PBE0": 3.14}, "methods_spread_percent_of_r²SCAN's": 8, "methods_agree_on_the_cells'_order": true, "rates": {"about": "log₁₀ of the rate a second of such a move, from each method's mean barrier, with an assumed prefactor of 10¹³ a second, no field, and the film and the charge unchanged. An error of 0.2 eV is 1.5 powers of ten at 400 °C.", "100 °C": {"r²SCAN": -28.5, "r²SCAN+rVV10": -28.5, "PBEsol": -26.0, "HSE06": -29.1, "DD-PBE0": -29.4, "r²SCAN's_slowest_and_fastest_cells": [-33.4, -23.6]}, "400 °C": {"r²SCAN": -10.0, "r²SCAN+rVV10": -10.0, "PBEsol": -8.6, "HSE06": -10.4, "DD-PBE0": -10.5, "r²SCAN's_slowest_and_fastest_cells": [-12.7, -7.3]}}, "by_cell": {"cell 1": {"search": "11 paths that a learned potential proposed, 153 pulls and 13 bands met 137 sites and 48 converged saddles, in 10,323 force calls, of which the last 4,991 gained little or nothing.", "barrier_eV": {"r²SCAN": 3.43, "r²SCAN+rVV10": 3.42, "PBEsol": 3.22, "HSE06": 3.56, "DD-PBE0": 3.58}, "r²SCAN": {"lowest_site": {"film's_bonds_changed": {"broken": {"Y–O": 6}, "made": {"Y–O": 7}}, "neighbours_Å": "O 1.95, O 1.97, Y 2.99", "guest's_Bader_charge_e": -0.24, "cell's_moment_μB": 1.0, "guest's_Hirshfeld_moment_μB": 0.75, "highest_filled_level": {"over_the_film's_valence_edge_eV": 1.98, "share_on_the_guest": 0.62}, "lowest_empty_level": {"over_the_film's_valence_edge_eV": 2.82, "share_on_the_guest": 0.66}, "film's_strain_energy_eV": 0.91, "atoms_within_3.6_Å_of_the_guest_xyz": "O 1.21 -0.96 -1.20; O -1.15 1.09 1.17; Y -0.83 -2.70 0.98; Y -2.95 -0.05 0.57; Y -0.98 2.83 -0.48; Y 2.97 -0.46 0.49; O 0.94 2.32 -1.76; O 2.07 0.96 2.15; O -2.35 -2.06 -0.72; Y -1.15 -1.45 -2.62; Y 0.15 2.09 2.66; O 0.40 -2.03 2.72; Y 2.11 0.54 -2.69"}, "highest_top": {"distance_from_the_lowest_site_Å": 9.3, "film's_bonds_changed_since_then": {"broken": {"Y–O": 9}, "made": {"Y–O": 10}}, "neighbours_Å": "O 1.93, O 2.12, O 2.51, Y 2.60, Y 2.78", "guest's_Bader_charge_e": -0.16, "cell's_moment_μB": 1.0, "guest's_Hirshfeld_moment_μB": 0.72, "highest_filled_level": {"over_the_film's_valence_edge_eV": 1.72, "share_on_the_guest": 0.56}, "lowest_empty_level": {"over_the_film's_valence_edge_eV": 3.3, "share_on_the_guest": 0.61}, "film's_strain_energy_eV": 3.19, "atoms_within_3.6_Å_of_the_guest_xyz": "O 0.02 -1.83 -0.60; O 1.15 1.71 0.49; O -1.54 1.97 0.23; Y -0.01 2.14 -1.48; O -0.39 -0.98 2.55; Y 1.76 0.12 2.15; Y -1.42 -2.26 0.98; Y 0.55 -1.30 -2.70; O 2.92 -1.35 1.08; O 0.76 0.88 -3.23; Y -0.21 3.00 1.74; Y -3.35 0.87 0.80"}, "hops": [{"top_eV": 2.98, "neighbours_at_the_top_Å": "O 1.97, O 2.08, Y 2.62, Y 2.92, Y 3.18", "next_site_eV": 1.51, "neighbours_there_Å": "O 1.96, O 2.01, Y 2.64, Y 2.77", "guest_moves_Å": 4.0, "film's_largest_move_Å": 0.6, "lesser_sites_passed": 3}, {"top_eV": 2.04, "neighbours_at_the_top_Å": "O 1.98, O 2.07, O 2.46, Y 2.68, Y 2.71, Y 2.80", "next_site_eV": 1.38, "neighbours_there_Å": "O 2.11, O 2.12, O 2.32, Y 2.65, Y 2.85", "guest_moves_Å": 0.6, "film's_largest_move_Å": 2.2, "lesser_sites_passed": 4}, {"top_eV": 2.23, "neighbours_at_the_top_Å": "O 2.01, O 2.02, Y 2.65, Y 2.82, Y 3.10", "next_site_eV": 1.51, "neighbours_there_Å": "O 1.96, O 2.02, Y 2.67", "guest_moves_Å": 1.4, "film's_largest_move_Å": 1.4, "lesser_sites_passed": 1}, {"top_eV": 2.59, "neighbours_at_the_top_Å": "O 1.88, O 1.96, Y 2.65, Y 2.75", "next_site_eV": 0.77, "neighbours_there_Å": "O 1.96, O 2.11, O 2.21, Y 2.88, Y 2.94", "guest_moves_Å": 1.7, "film's_largest_move_Å": 1.6, "lesser_sites_passed": 2}, {"top_eV": 3.21, "neighbours_at_the_top_Å": "O 1.98, O 2.12, O 2.38, Y 2.57, Y 2.67", "next_site_eV": 1.85, "neighbours_there_Å": "O 2.08, O 2.10, O 2.22, Y 2.69, Y 2.76, Y 2.76", "guest_moves_Å": 5.9, "film's_largest_move_Å": 0.9, "lesser_sites_passed": 8}, {"top_eV": 3.43, "neighbours_at_the_top_Å": "O 1.93, O 2.12, O 2.51, Y 2.60, Y 2.78", "next_site_eV": 2.1, "neighbours_there_Å": "O 2.04, O 2.04, O 2.42, Y 2.72, Y 2.74, Y 2.86", "guest_moves_Å": 3.1, "film's_largest_move_Å": 0.8, "lesser_sites_passed": 4}], "film's_bonds_changed_at_the_end": {"broken": {"Y–O": 7}, "made": {"Y–O": 6}}, "lasting_change_in_the_film_eV": 0.0}}, "cell 2": {"search": "4 paths that a learned potential proposed, 162 pulls and 13 bands met 117 sites and 21 converged saddles, in 7,866 force calls, of which the last 4,005 gained little or nothing.", "barrier_eV": {"r²SCAN": 2.71, "r²SCAN+rVV10": 2.72, "PBEsol": 2.56, "HSE06": 2.69, "DD-PBE0": 2.71}, "r²SCAN": {"lowest_site": {"film's_bonds_changed": {"broken": {"Y–O": 5}, "made": {"Y–O": 5}}, "neighbours_Å": "O 1.94, O 2.03, Y 2.71, Y 2.94", "guest's_Bader_charge_e": -0.22, "cell's_moment_μB": 1.0, "guest's_Hirshfeld_moment_μB": 0.73, "highest_filled_level": {"over_the_film's_valence_edge_eV": 1.83, "share_on_the_guest": 0.6}, "lowest_empty_level": {"over_the_film's_valence_edge_eV": 2.61, "share_on_the_guest": 0.65}, "film's_strain_energy_eV": 1.76, "atoms_within_3.6_Å_of_the_guest_xyz": "O -0.67 -1.62 0.85; O 0.97 1.61 -0.77; Y -2.10 1.54 0.76; O 2.26 -0.79 1.59; Y 0.81 -1.66 -2.28; Y 2.89 0.61 -0.08; Y -2.39 -1.69 -0.77; Y 0.52 -1.52 2.80; O 2.76 -1.47 -1.03; O 0.22 0.13 -3.36; O -0.65 -3.11 -1.33; O -1.50 1.05 2.92; O -1.46 3.12 -0.59; O 2.06 2.18 1.82"}, "highest_top": {"distance_from_the_lowest_site_Å": 9.4, "film's_bonds_changed_since_then": {"broken": {"Y–O": 5}, "made": {"Y–O": 5}}, "neighbours_Å": "O 1.95, O 2.02, Y 2.62, Y 2.92", "guest's_Bader_charge_e": -0.2, "cell's_moment_μB": 1.0, "guest's_Hirshfeld_moment_μB": 0.7, "highest_filled_level": {"over_the_film's_valence_edge_eV": 1.53, "share_on_the_guest": 0.63}, "lowest_empty_level": {"over_the_film's_valence_edge_eV": 2.71, "share_on_the_guest": 0.59}, "film's_strain_energy_eV": 1.49, "atoms_within_3.6_Å_of_the_guest_xyz": "O -0.52 0.34 -1.85; O 1.32 0.99 1.17; Y 0.87 2.34 -0.79; Y 0.30 -0.27 2.80; O 2.36 0.80 -1.48; Y -2.36 1.39 1.03; Y -2.11 -1.15 -1.82; Y 1.35 -0.92 -2.54; O -1.29 -1.81 2.19; O 1.93 -2.31 -0.90; Y 3.21 -0.11 0.39; O 2.15 -1.55 2.01; O -0.90 3.26 0.42; O -3.49 -0.38 -0.22; O -1.53 -3.05 -0.86"}, "hops": [{"top_eV": 2.21, "neighbours_at_the_top_Å": "O 2.04, O 2.14, O 2.15, Y 2.68, Y 2.69, Y 2.74", "next_site_eV": 1.04, "neighbours_there_Å": "O 1.98, O 2.00, Y 2.56, Y 2.85", "guest_moves_Å": 3.3, "film's_largest_move_Å": 1.6, "lesser_sites_passed": 4}, {"top_eV": 2.44, "top_is": "the highest point of a pull or a band, as no saddle converged", "neighbours_at_the_top_Å": "O 1.91, O 2.26, O 2.55, Y 2.68, Y 2.81", "next_site_eV": 1.11, "neighbours_there_Å": "O 2.06, O 2.07, O 2.14, Y 2.79", "guest_moves_Å": 1.3, "film's_largest_move_Å": 0.5}, {"top_eV": 1.67, "neighbours_at_the_top_Å": "O 2.02, O 2.17, O 2.43, Y 2.77, Y 3.87", "next_site_eV": 0.57, "neighbours_there_Å": "O 2.02, O 2.03, Y 2.65, Y 3.16, Y 3.44", "guest_moves_Å": 2.7, "film's_largest_move_Å": 0.8, "lesser_sites_passed": 3}, {"top_eV": 1.95, "neighbours_at_the_top_Å": "O 1.98, O 2.30, Y 2.82, Y 2.88", "next_site_eV": 0.39, "neighbours_there_Å": "O 2.04, O 2.11, O 2.44, Y 2.74, Y 2.88, Y 3.23", "guest_moves_Å": 1.9, "film's_largest_move_Å": 0.9}, {"top_eV": 1.18, "neighbours_at_the_top_Å": "O 1.96, O 2.29, O 2.39, Y 2.76, Y 2.79, Y 3.58", "next_site_eV": 0.72, "neighbours_there_Å": "O 1.96, O 2.05, Y 2.67, Y 2.76, Y 2.94", "guest_moves_Å": 1.5, "film's_largest_move_Å": 0.4}, {"top_eV": 2.71, "neighbours_at_the_top_Å": "O 1.95, O 2.02, Y 2.62, Y 2.92", "next_site_eV": 1.91, "neighbours_there_Å": "O 1.98, O 2.01, Y 2.63, Y 2.72", "guest_moves_Å": 2.5, "film's_largest_move_Å": 1.2, "lesser_sites_passed": 1}], "film's_bonds_changed_at_the_end": {"broken": {"Y–O": 8}, "made": {"Y–O": 6}}, "lasting_change_in_the_film_eV": -0.11}}}, "run_times": ["further relaxations at one charge, in r²SCAN at the searches' cutoff, in our DFT code, 2 runs (106 atoms): 128 to 178 s each on one H100.", "a stretch of the search for hops, in r²SCAN at the searches' cutoff, in our DFT code, 4 runs (106 atoms): 721 to 1,093 s each on one H100.", "searches for saddles and their ends with a learned potential, and not DFT, 4 runs (106 atoms): 255 to 524 s each on one shared H100.", "saddles from proposed paths, in r²SCAN at the searches' cutoff, in our DFT code, 2 runs (106 atoms): 214 to 458 s each on one H100.", "bands that could complete a lower chain, in r²SCAN at the searches' cutoff, in our DFT code, 2 runs (106 atoms): 100 to 157 s each on one H100.", "single points in r²SCAN, with the search for lower states, in our DFT code, 7 runs (105 to 106 atoms): 83 to 650 s each on 8 vCPUs (AMD EPYC 9755).", "single points in r²SCAN, then r²SCAN+rVV10, then PBEsol, with the search for lower states, in our DFT code, 4 runs (106 atoms): 233 to 267 s each on 8 vCPUs (AMD EPYC 9755).", "single points in HSE06, then DD-PBE0, with the search for lower states, in our DFT code, 4 runs (106 atoms): 28 to 41 s each on one H100.", "relaxations of the film with the guest taken out, in r²SCAN at the searches' cutoff, in our DFT code, 2 runs (105 atoms): 263 to 333 s each on 4 vCPUs (AMD EPYC 9755)."]}